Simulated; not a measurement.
{"formula": "Tl2GeF6", "space_group": "P-3m1", "property": "Bader charges", "method": {"name": "r²SCAN, with Bader's analysis of the density", "program": "our DFT code", "known_error": "In our tests on over 100 crystals, our DFT code's and VASP's mean charges of an element differed by 0.01 e in the median, and by about 0.3 e at most, in perchlorates, where our DFT code's match a calculation with all the electrons."}, "notes": ["A Bader charge is not an oxidation state: in a salt it's usually smaller, and in an alloy it also counts how the atoms share the space.", "Our own script averages the atoms' charges, and gives any maximum of the density on a bond between two like atoms of a non-metal or metalloid to those atoms.", "The values leave out spin–orbit coupling.", "The remaining notes are on the crystal's structure and ground state.", "Without spin–orbit coupling, the gap in r²SCAN of a halide of Tl or Pb is typically about 10% too narrow.", "With spin–orbit coupling a gap in r²SCAN is usually too narrow, so it needn't be nearer the real one than the gap without."], "structure": {"cell": {"a": 5.843, "c": 4.83}, "sites": [["Tl", "2d", "1/3", "2/3", 0.3003], ["Ge", "1a", 0, 0, 0], ["F", "6i", 0.1476, 0.8524, 0.7889]], "relaxed_in": "r²SCAN", "starting_structure": "a calculated one from the Materials Project"}, "values": {"mean_charges_e": {"Tl": 0.92, "Ge": 2.78, "F": -0.77}, "mean_basin_volumes_Å3": {"Tl": 26.9, "Ge": 5.5, "F": 13.9}}, "ground_state": {"method": "r²SCAN", "program": "our DFT code", "energy_above_hull_meV_per_atom": 0, "magnetic_order": "none"}, "run_times": {"this_property": ["Our DFT code, r²SCAN single point with Bader charges (9 atoms, 384 k-points): 15 s on 4 vCPUs (Intel Xeon)."]}}